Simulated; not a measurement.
{"material": "amorphous SiO₂/largely crystalline HfO₂ with an oxide layer of 50% Ce and 50% Nb", "family": "dipole layers between amorphous silica and largely crystalline hafnia", "design": {"dopant": "Nb", "codopant": "Ce", "share": 50}, "added_cations_1e14_per_cm2": {"Ce": 3.63, "Nb": 3.63}, "method": "Learned potentials made this structure. NEP89 quenched the two films, and PET-MAD relaxed them, and then, with every mass set to 25 u, melted the middle of the stack at 5000 K, held it at 3200 K for 4.5 ps, cooled it to 1400 K in 9 ps and then to 100 K, and relaxed it. r²SCAN at 500 eV (PAW, Γ point, dipole correction) then relaxed it for up to 12 steps, towards 0.12 eV/Å. Atoms tagged 0 stayed where the potentials put them, and those tagged 2 moved as one body. The undoped stacks' and crystalline oxides' values were calculated beforehand in the DFT code, with the same PAW files. A threshold shift is the vacuum step of a blank, which is the same stack with a layer of HfO₂, less this stack's.", "check_against_measurements": "This method missed its check: for six elements, differences between mean shifts were 0.32 V off, where 0.25 was allowed and predicting no change gives 0.44. That supports a large change's direction, and not its size. The other quantities are unchecked. No measured shift was compared for Ce. No measured shift was compared for Nb.", "limits": "There is no silicon channel, gate metal or fixed charge, and the layer was put at the interface by hand. The potentials have no explicit long-range electrostatics. PET-MAD's energies favour large dipoles more than r²SCAN's do, so it probably exaggerates differences between layers. The slab's free faces can set its gap. The melt's height is fixed by an assumed volume for each oxide, which the added thickness mostly repeats.", "note": "This is one small glass. Its step scatters from glass to glass by 0.6 to 1.2 V, depending on the layer, so only the mean of many is a prediction. A state's shares are as the DFT code divides it among the atoms, and another division would give other shares.", "zero_of_the_shifts": "The blank only adds HfO₂ to HfO₂, which should shift nothing, yet its vacuum step lies 0.26 ± 0.05 V from that of the stack with no layer, for an unknown cause. So the zero of these shifts is unsure by about that much, and those from the blank were mostly more negative than the measured ones.", "threshold_shift_of_all_cells_V": {"mean": -0.477, "standard_error": 0.052, "cells": 123, "mean_from_the_stack_with_no_layer": -0.204}, "left_out_of_the_mean_because": "the gap was under 0.2 eV", "r2SCAN": {"vacuum_step_hafnia_less_silica_eV": -2.3, "slab_gap_eV": 0.033, "highest_filled_state_shares": {"O": 0.94, "Si": 0.05, "Hf": 0.0, "Nb": 0.0, "Ce": 0.0}, "lowest_empty_state_shares": {"O": 0.04, "Si": 0.0, "Hf": 0.0, "Nb": 0.0, "Ce": 0.96}, "threshold_shift_V": 0.755, "largest_force_left_eV_per_angstrom": 0.115, "dopants": {"Ce": {"effective_coordination_number": 4.4, "oxygen_bond_angstrom": 2.205, "share_of_its_oxygens_on_Si": 0.24, "share_of_its_oxygens_on_Hf": 0.81}, "Nb": {"effective_coordination_number": 4.76, "oxygen_bond_angstrom": 1.925, "share_of_its_oxygens_on_Si": 0.12, "share_of_its_oxygens_on_Hf": 0.62}}, "Si_O_Si_bridges": 42, "oxygens_on_one_Si": 11, "O_O_bonds": 0}, "structure_from_the_learned_potentials": {"cell_angstrom": [10.5, 10.5, 30.0], "elements": "O Si Si Si O O O Si O O O O O O O Si O O Si Si O O Si O O Si O O Si O Si O Si O Si O O O Si O O O O O Si Si O O O Si O O O O Si O O Si O O O O O Si O Si O Si Si Si O O O O O Hf O Hf O O Hf Hf Hf Hf Hf O O O Hf O O O O Hf O Hf O O O O O O O O O O O O O Hf O Hf Hf O Hf Hf O O O O Hf Hf O O O Hf O O Hf O Hf Hf Hf O O O Hf O O O O Hf O O Nb O O O Ce O O Ce O O O Nb O O Ce Nb O O O O Nb O O Ce O O", "tags": "11101010011010101100010010001110100001111110111101101010100001010011101011112111111121212122222122121222122212212221111121112221112222112212212111111111111111111111111111", "positions_angstrom": [[3.04, 0.828, 15.569], [6.918, 9.188, 10.64], [1.748, 8.956, 11.63], [6.634, 8.382, 7.603], [6.936, 8.53, 18.539], [3.826, 2.789, 8.918], [8.146, 8.395, 11.38], [9.465, 2.589, 8.371], [0.504, 2.255, 7.907], [7.252, 5.245, 13.972], [2.21, 6.42, 9.02], [0.215, 10.23, 7.864], [5.588, 8.823, 11.523], [9.564, 5.928, 6.183], [7.312, 0.211, 10.903], [0.152, 10.073, 6.229], [10.191, 2.46, 19.103], [1.943, 10.491, 12.196], [8.408, 1.641, 5.934], [4.251, 2.934, 7.378], [5.741, 6.997, 7.605], [4.694, 6.442, 12.886], [5.97, 5.375, 7.526], [7.142, 5.053, 6.462], [7.161, 5.42, 11.36], [5.689, 0.572, 6.196], [8.088, 7.968, 7.06], [10.138, 7.206, 8.494], [9.306, 2.789, 11.592], [0.703, 8.229, 12.667], [5.852, 5.265, 10.413], [8.391, 1.663, 7.569], [4.169, 2.806, 10.483], [6.766, 9.087, 9.045], [2.854, 0.858, 6.242], [1.548, 0.157, 5.57], [4.211, 0.313, 5.526], [1.151, 0.935, 10.049], [0.911, 7.126, 9.515], [4.691, 4.264, 11.009], [7.854, 2.303, 12.147], [7.016, 8.007, 13.811], [2.82, 2.438, 11.335], [4.683, 4.481, 7.079], [6.419, 9.682, 17.506], [4.608, 7.513, 11.642], [5.085, 6.683, 10.326], [9.3, 2.578, 9.993], [3.076, 2.492, 6.317], [1.551, 1.422, 11.51], [0.225, 6.346, 10.835], [6.43, 4.784, 8.962], [1.18, 8.68, 10.148], [9.149, 4.119, 7.974], [8.113, 5.303, 12.655], [2.651, 0.53, 7.852], [3.152, 8.173, 11.764], [9.586, 7.378, 6.96], [9.504, 0.503, 5.535], [8.792, 3.213, 5.535], [6.974, 1.133, 5.345], [5.42, 1.872, 10.845], [6.045, 9.573, 6.69], [6.601, 1.322, 11.808], [5.433, 1.809, 7.233], [8.686, 4.574, 6.48], [0.209, 2.117, 12.132], [8.333, 8.336, 12.994], [0.28, 6.685, 12.382], [1.196, 0.878, 8.486], [8.957, 9.652, 13.711], [10.424, 8.464, 6.063], [10.133, 10.322, 18.892], [1.978, 2.226, 17.452], [3.309, 1.039, 19.483], [5.062, 4.994, 17.391], [10.25, 1.207, 22.839], [6.686, 8.976, 20.585], [6.272, 6.548, 16.683], [8.484, 2.539, 20.995], [3.84, 1.119, 17.467], [10.311, 3.899, 20.476], [10.156, 8.957, 20.548], [8.52, 1.205, 19.269], [6.75, 4.986, 24.228], [1.347, 7.276, 16.658], [5.002, 8.938, 24.592], [8.345, 10.25, 20.634], [5.002, 7.57, 23.122], [8.657, 5.013, 20.199], [3.246, 3.735, 22.642], [6.75, 6.453, 22.833], [10.254, 3.735, 22.645], [10.25, 4.984, 24.231], [3.248, 1.206, 22.837], [1.213, 1.099, 19.176], [4.997, 3.688, 24.593], [1.503, 8.934, 24.594], [6.341, 5.301, 19.025], [10.249, 6.454, 22.838], [4.937, 7.798, 21.015], [1.502, 3.688, 24.605], [1.499, 0.877, 24.655], [8.5, 0.881, 24.653], [5.311, 10.352, 20.626], [8.497, 6.132, 24.652], [6.757, 3.733, 22.645], [5.001, 0.879, 24.646], [4.432, 5.141, 15.331], [5.001, 2.32, 23.121], [6.758, 8.983, 22.639], [3.595, 3.096, 20.191], [1.5, 7.569, 23.119], [1.499, 6.131, 24.652], [8.501, 7.571, 23.12], [1.214, 5.392, 17.334], [1.899, 10.218, 17.679], [8.469, 7.747, 20.968], [7.366, 2.85, 18.73], [1.389, 10.284, 20.724], [10.25, 10.231, 24.225], [3.456, 9.722, 20.666], [1.307, 7.614, 21.073], [0.128, 1.301, 15.008], [3.252, 6.455, 22.837], [6.753, 10.234, 24.224], [10.252, 8.984, 22.638], [4.817, 9.783, 17.227], [6.907, 3.863, 20.409], [10.235, 7.803, 18.811], [1.5, 2.322, 23.128], [8.502, 2.324, 23.126], [3.249, 10.231, 24.224], [8.505, 3.689, 24.603], [3.23, 5.71, 17.872], [7.144, 9.782, 16.04], [3.249, 4.983, 24.229], [6.754, 1.205, 22.834], [2.563, 2.754, 13.906], [5.002, 6.131, 24.655], [8.504, 8.938, 24.595], [5.876, 6.59, 14.712], [3.25, 8.983, 22.637], [4.571, 8.234, 14.841], [0.67, 8.81, 17.465], [6.737, 0.585, 18.287], [1.58, 4.189, 15.765], [9.898, 9.324, 16.267], [3.018, 4.826, 13.762], [7.8, 1.738, 14.969], [5.903, 0.771, 13.149], [5.067, 10.114, 14.702], [4.202, 4.937, 20.405], [1.609, 2.618, 20.842], [9.668, 5.464, 17.352], [7.049, 2.228, 16.755], [5.376, 1.599, 16.167], [1.198, 5.713, 13.251], [3.016, 6.571, 20.055], [1.705, 2.198, 15.477], [5.273, 2.573, 20.998], [4.395, 3.087, 18.241], [8.827, 1.258, 17.104], [1.127, 4.994, 19.391], [8.969, 0.322, 15.316], [6.694, 3.972, 16.52], [9.147, 6.744, 12.954], [8.164, 6.388, 18.349], [3.075, 8.474, 19.217], [9.32, 4.293, 12.262]]}, "structure_after_r2SCAN": {"cell_angstrom": [10.5, 10.5, 30.0], "elements": "O Si Si Si O O O Si O O O O O O O Si O O Si Si O O Si O O Si O O Si O Si O Si O Si O O O Si O O O O O Si Si O O O Si O O O O Si O O Si O O O O O Si O Si O Si Si Si O O O O O Hf O Hf O O Hf Hf Hf Hf Hf O O O Hf O O O O Hf O Hf O O O O O O O O O O O O O Hf O Hf Hf O Hf Hf O O O O Hf Hf O O O Hf O O Hf O Hf Hf Hf O O O Hf O O O O Hf O O Nb O O O Ce O O Ce O O O Nb O O Ce Nb O O O O Nb O O Ce O O", "tags": "11101010011010101100010010001110100001111110111101101010100001010011101011112111111121212122222122121222122212212221111121112221112222112212212111111111111111111111111111", "positions_angstrom": [[3.724, 0.581, 15.526], [7.034, 9.153, 10.63], [1.854, 8.879, 11.622], [6.634, 8.382, 7.603], [7.616, 8.079, 18.535], [3.826, 2.789, 8.918], [8.31, 8.357, 11.292], [9.465, 2.589, 8.371], [0.504, 2.255, 7.907], [7.495, 5.15, 13.92], [2.286, 6.591, 8.735], [0.215, 10.23, 7.864], [5.773, 8.739, 11.604], [9.564, 5.928, 6.183], [7.41, 0.174, 10.935], [0.152, 10.073, 6.229], [10.869, 2.048, 19.083], [1.966, 10.414, 12.187], [8.408, 1.641, 5.934], [4.251, 2.934, 7.378], [5.741, 6.997, 7.605], [4.809, 6.402, 12.934], [5.97, 5.375, 7.526], [7.142, 5.053, 6.462], [7.23, 5.382, 11.338], [5.689, 0.572, 6.196], [8.088, 7.968, 7.06], [10.138, 7.206, 8.494], [9.374, 2.708, 11.566], [0.927, 8.026, 12.669], [5.895, 5.224, 10.426], [8.391, 1.663, 7.569], [4.2, 2.756, 10.476], [6.766, 9.087, 9.045], [2.854, 0.858, 6.242], [1.548, 0.157, 5.57], [4.211, 0.313, 5.526], [1.168, 0.895, 10.044], [0.999, 7.145, 9.409], [4.756, 4.198, 11.042], [7.888, 2.325, 12.117], [7.272, 7.927, 13.747], [2.86, 2.362, 11.326], [4.683, 4.481, 7.079], [7.092, 9.264, 17.531], [4.728, 7.478, 11.687], [5.123, 6.636, 10.362], [9.324, 2.5, 9.978], [3.076, 2.492, 6.317], [1.591, 1.343, 11.502], [0.516, 6.236, 10.743], [6.43, 4.784, 8.962], [1.248, 8.644, 10.153], [9.149, 4.119, 7.974], [8.272, 5.233, 12.555], [2.651, 0.53, 7.852], [3.302, 8.182, 11.722], [9.586, 7.378, 6.96], [9.504, 0.503, 5.535], [8.792, 3.213, 5.535], [6.974, 1.133, 5.345], [5.467, 1.809, 10.773], [6.045, 9.573, 6.69], [6.656, 1.321, 11.761], [5.433, 1.809, 7.233], [8.686, 4.574, 6.48], [0.242, 2.008, 12.149], [8.59, 8.203, 12.883], [0.518, 6.493, 12.308], [1.196, 0.878, 8.486], [9.326, 9.43, 13.639], [10.424, 8.464, 6.063], [10.833, 9.902, 18.832], [2.623, 1.839, 17.474], [3.993, 0.613, 19.479], [5.749, 4.658, 17.294], [10.996, 0.675, 22.804], [7.388, 8.575, 20.569], [6.69, 6.282, 16.608], [9.158, 2.065, 20.97], [4.508, 0.734, 17.451], [11.009, 3.44, 20.488], [10.91, 8.514, 20.511], [9.207, 0.781, 19.273], [7.496, 4.454, 24.192], [2.057, 6.86, 16.628], [5.748, 8.406, 24.556], [9.096, 9.775, 20.621], [5.748, 7.038, 23.086], [9.316, 4.543, 20.28], [3.992, 3.203, 22.606], [7.496, 5.922, 22.798], [11.0, 3.203, 22.609], [10.996, 4.452, 24.195], [3.994, 0.674, 22.801], [1.891, 0.703, 19.132], [5.743, 3.157, 24.557], [2.249, 8.402, 24.558], [7.089, 4.911, 18.922], [10.995, 5.922, 22.802], [5.794, 7.214, 20.999], [2.248, 3.156, 24.569], [2.245, 0.345, 24.619], [9.246, 0.349, 24.618], [5.978, 9.878, 20.733], [9.242, 5.6, 24.616], [7.503, 3.201, 22.609], [5.747, 0.347, 24.611], [4.864, 4.889, 15.316], [5.747, 1.788, 23.085], [7.504, 8.451, 22.603], [4.315, 2.66, 20.191], [2.246, 7.037, 23.083], [2.245, 5.599, 24.616], [9.247, 7.039, 23.084], [1.904, 5.029, 17.459], [2.611, 9.798, 17.632], [9.204, 7.248, 20.858], [8.033, 2.453, 18.726], [2.052, 9.866, 20.706], [10.996, 9.699, 24.189], [4.094, 9.352, 20.679], [2.093, 7.156, 21.039], [0.76, 0.947, 15.005], [3.998, 5.923, 22.802], [7.498, 9.703, 24.188], [10.998, 8.452, 22.602], [5.498, 9.416, 17.283], [7.49, 3.448, 20.388], [11.025, 7.388, 18.772], [2.245, 1.79, 23.092], [9.248, 1.792, 23.09], [3.995, 9.699, 24.188], [9.251, 3.157, 24.567], [3.934, 5.307, 17.993], [7.838, 9.393, 16.081], [3.995, 4.452, 24.193], [7.5, 0.674, 22.798], [3.031, 2.566, 13.906], [5.748, 5.599, 24.619], [9.25, 8.406, 24.559], [6.143, 6.453, 14.713], [3.995, 8.451, 22.601], [4.944, 8.142, 14.907], [1.365, 8.43, 17.37], [7.454, 0.132, 18.356], [2.15, 3.86, 15.868], [10.601, 8.949, 16.166], [3.274, 4.705, 13.83], [8.361, 1.323, 14.93], [5.97, 0.812, 13.119], [5.832, 9.87, 14.648], [5.176, 4.421, 20.45], [2.305, 2.149, 20.823], [10.38, 5.02, 17.52], [7.715, 1.884, 16.786], [6.074, 1.205, 16.221], [1.372, 5.482, 13.206], [3.91, 6.14, 20.105], [2.331, 1.863, 15.475], [5.978, 2.03, 20.962], [5.07, 2.681, 18.239], [9.477, 0.916, 17.08], [1.874, 4.554, 19.505], [9.591, -0.021, 15.291], [7.354, 3.612, 16.449], [9.34, 6.631, 12.801], [8.951, 6.008, 18.596], [3.901, 8.058, 19.264], [9.46, 4.235, 12.136]]}, "run_times": ["melt and quench of 2 cells with the learned potential PET-MAD, 64 runs (170 atoms): 2,594 to 6,460 s each on 4 vCPUs (AMD EPYC, Intel Xeon).", "r²SCAN relaxation, 128 runs (170 atoms): 470 to 13,228 s each on 16 vCPUs (AMD EPYC, Intel Xeon).", "HSE06 single point, 4 runs (170 atoms): 803 to 1,091 s each on 16 vCPUs (AMD EPYC)."]}